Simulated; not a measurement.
{"formula": "TbAg(C2O4)(SO4)·H2O", "space_group": "C2/m", "property": "Bader charges", "method": {"name": "r²SCAN+rVV10, with Bader's analysis of the density", "program": "our DFT code", "known_error": "In our tests on ten compounds of lanthanides with 4f in the core, our DFT code's charge on the lanthanide was 0.03 to 0.08 e higher than VASP's, and no other element's differed by more."}, "notes": ["Sites are numbered by element in the order of the structure's list, and are given only where an element's atoms differ by 0.05 e or more.", "A Bader charge is not an oxidation state: in a salt it's usually smaller, and in an alloy it also counts how the atoms share the space.", "Our own script averages the atoms' charges, and gives any maximum of the density on a bond between two like atoms of a non-metal or metalloid to those atoms.", "The remaining notes are on the crystal's structure and ground state.", "Tb is calculated as trivalent, with its 4f electrons held in the core, so their moment and levels are left out. Its PAW file is pslibrary's, regenerated with an added f projector that was set by agreement with VASP.", "Tb's filled 4f level can really lie above the anions' bands, and narrow the gap greatly.", "r²SCAN+rVV10 puts Cu's and Ag's filled d levels too high, so such a compound's gap is typically 0.8 to 1.5 eV too narrow, and can close."], "values": {"mean_charges_e": {"Ag": 0.71, "Tb": 2.35, "H": 0.65, "C": 1.76, "S": 4.11, "O": -1.33}, "charges_of_unlike_sites_e": {"O1": -1.25, "O2": -1.26, "O3": -1.43, "O4": -1.26, "O5": -1.42, "O6": -1.25, "O7": -1.44}, "mean_basin_volumes_Å3": {"Ag": 19.6, "Tb": 13.3, "H": 1.7, "C": 4.6, "S": 3.5, "O": 15.3}}, "structure": {"cell": {"a": 13.526, "b": 6.876, "c": 9.011, "beta": 116.12}, "sites": [["Ag", "4i", 0.0818, 0, 0.1665], ["Tb", "4i", 0.2444, 0, 0.7623], ["H", "4i", 0.3053, 0, 0.4813], ["H", "4i", 0.4179, 0, 0.6416], ["C", "4g", 0, 0.39, 0], ["C", "4i", 0.0182, 0, 0.4305], ["S", "4i", 0.3283, 0, 0.2031], ["O", "4i", 0.0557, 0, 0.7154], ["O", "4i", 0.1198, 0, 0.4723], ["O", "4i", 0.2561, 0, 0.0229], ["O", "4i", 0.3378, 0, 0.6006], ["O", "4i", 0.4441, 0, 0.238], ["O", "8j", 0.0896, 0.3083, 0.0892], ["O", "8j", 0.1986, 0.3274, 0.7217]], "relaxed_in": "r²SCAN+rVV10", "starting_structure": "a calculated one from the Materials Project"}, "ground_state": {"method": "r²SCAN+rVV10", "program": "our DFT code", "energy_above_hull_meV_per_atom": 54, "magnetic_order_without_4f_moments": "none"}, "run_times": {"this_property": ["Our DFT code, r²SCAN+rVV10 single point with Bader charges (32 atoms, 108 k-points): 29 s on 16 vCPUs (AMD EPYC)."]}}